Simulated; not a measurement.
{"formula": "LaOs2", "space_group": "P6_3/mmc", "property": "relaxed structure and ground state", "method": {"name": "PBE", "program": "dft", "in_general": "The crystal is relaxed with density functional theory in a plane-wave PAW code, using PBE, a GGA functional, with spin. DFT starts from a learned potential's guess (PET-MAD or PET-OMat) where that lies near the starting structure, and from the starting structure too where the guess goes far. A few collinear magnetic orders are tried wherever a moment survives, and the relaxation keeps the starting symmetry unless such an order lowers it. All this is at 0 K, for perfectly ordered crystals, without zero-point energy, spin–orbit coupling, a Hubbard U or long-range dispersion forces."}, "values": {"volume_Å3_per_atom": 19.38, "density_g_per_cm3": 14.83, "formation_energy_eV_per_atom": -0.04, "band_gap_eV": 0.0, "magnetic_order": "none"}, "structure": {"cell": {"a": 5.379, "c": 9.281}, "sites": [["La", "4f", "1/3", "2/3", 0.0649], ["Os", "2a", 0, 0, 0], ["Os", "6h", 0.831, 0.662, 0.25]], "relaxed_in": "PBE", "starting_structure": "a calculated one from the Materials Project", "before_relaxation": {"space_group": "P6_3/mmc", "cell": {"a": 5.346, "c": 9.327}, "sites": [["La", "4f", "1/3", "2/3", 0.0651], ["Os", "2a", 0, 0, 0], ["Os", "6h", 0.8308, 0.6616, 0.25]]}}, "notes_on_the_results": {"notes": ["Relaxed LaOs₂: space group P6_3/mmc, 12 atoms in the primitive cell, 19.38 Å³ per atom, 14.83 g/cm³", "Neighbours: La has 12 Os (3 at 3.16, 6 at 3.19 and 3 at 3.30 Å) and 4 La (3 at 3.33 and 1 at 3.43 Å). Os1 has 6 Os at 2.80 Å and 6 La at 3.16 Å [icosahedron]. Os2 has 6 Os (2 at 2.65, 2 at 2.73 and 2 at 2.80 Å) and 6 La (4 at 3.19 and 2 at 3.30 Å) [icosahedron].", "Formation energy: −0.040 eV per atom, from double hcp La (space group P6_3/mmc) and hcp Os (space group P6_3/mmc).", "Magnetism: no moments. No lower state came from starting with parallel or opposed spins.", "Band gap (PBE): none, so it is a metal. The density of states at the Fermi level, averaged over about 0.1 eV, is 1.07 per eV per atom."]}, "run_times": {"this_calculation": ["PBE single point, 15 runs (12 atoms): from 7 s (196 k-points, light settings) to 47 s (196 k-points, spin-polarised, light settings) on 4 vCPUs, summing to 5.5 min.", "PBE single point, 4 runs (spin-polarised, light settings): from 15 s to 36 s (both of those: 12 atoms, 196 k-points) on 16 vCPUs, summing to 98 s.", "PBE relaxation (12 atoms, 245 k-points, 8 steps): 44 s on 4 vCPUs (Intel Xeon).", "PBE relaxation (12 atoms, 486 k-points, 4 steps): 8 s on 16 vCPUs (AMD EPYC).", "PBE single point with band energies (12 atoms, 320 k-points, bands at 90 k-points): 21 s on 4 vCPUs (Intel Xeon).", "Together these used 55 vCPU-minutes."]}}